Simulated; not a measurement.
{"formula": "Ta2CrPt9", "space_group": "P4/mmm", "property": "magnetocrystalline anisotropy and orbital moments", "method": {"name": "r²SCAN with spin–orbit coupling, in the projected form, by second variation, summed by tetrahedra", "program": "dft", "known_error": "On 20 ferromagnetic metals in our tests, given their measured structures and orders, it had the measured easy direction for 16 and the anisotropy constant within a factor of two for 10, but another order can reverse its sign. r²SCAN has no unique form for spins that can tilt. On 60 random magnets with small cells, in the DFT code but with smearing, older PAW data and coarser k-meshes, the spin–orbit part in its multicollinear form, which we trust less, differed from the projected form's by a median of 21%, and had the other sign for 6. In the projected form, second variation came within 10% of self-consistent runs for 56 of the 58 of those that had both."}, "notes": ["These values belong to the calculated collinear order, which may well not be the real one, and another order would have others.", "With so heavy an element, second variation can be a third off a self-consistent result.", "The anisotropy is for 0 K, and includes the dipolar energy. We haven't tested the orbital moments against measurements.", "An element's sites are numbered as they come in the structure.", "The remaining notes are on the crystal's structure and ground state.", "r²SCAN puts the magnetic metals Cr, Fe and Co too low in energy beside many of their compounds, so one that has been made can seem unstable, most of all where that element is among its competing phases.", "r²SCAN can give a metal moments that are too large, or that the real one lacks, and can choose the wrong order."], "caution": "The crystal's structure or ground state is in some doubt; see the notes after the results.", "structure": {"cell": {"a": 3.959, "c": 11.841}, "sites": [["Ta", "2g", 0, 0, 0.3254], ["Cr", "1a", 0, 0, 0], ["Pt", "1c", 0.5, 0.5, 0], ["Pt", "2e", 0, 0.5, 0.5], ["Pt", "2h", 0.5, 0.5, 0.3358], ["Pt", "4i", 0, 0.5, 0.1708]], "relaxed_in": "r²SCAN", "starting_structure": "a calculated one from the Alexandria database"}, "values": {"anisotropy_constant_MJ_per_m3": -1.49, "anisotropy_energy_meV_per_magnetic_atom": -1.7, "easy_plane_at_right_angles_to": "c", "direction_is_clear_of_the_k_point_error": true, "field_that_turns_it_out_of_the_plane_T": 14, "spin_magnetisation_T": 0.26, "orbital_moments_μB": {"spins along c": {"Ta": -0.02, "Cr": 0.066, "Pt2": 0.003, "Pt3": 0.005, "Pt4": -0.002}, "spins along a": {"Ta": -0.022, "Cr": 0.043, "Pt2": 0.002, "Pt3": 0.007, "Pt4": -0.007}}}, "ground_state": {"method": "r²SCAN", "program": "dft", "energy_above_hull_meV_per_atom": 19, "magnetic_order": "ferromagnetic", "kind_of_order_is_decided_in_this_method": false}, "notes_on_the_results": {"notes": ["Spin–orbit coupling is added to the collinear state by second variation. In r²SCAN the spin moments within atomic spheres are Ta 0.08, Cr 3.58, Pt4 0.03 μB.", "The spins lie in the plane at right angles to c. Along c they cost 1.73 meV per magnetic atom more, so K = −1.49 MJ/m³, to within about 0.10 from the k-points and how they are summed.", "In meV per magnetic atom, the energy along a less that along c is made of −1.45 from spin–orbit coupling in second variation with smearing, −0.23 from removing the smearing and −0.05 from the dipolar fields between the atoms (without a sample's shape). Half the change in each element's spin–orbit energy is Ta −0.25, Cr −0.20, Pt −0.94. That splits what two elements cause together equally between them, and would add up to the first part if second order were exact.", "Orbital moments are means over a site's atoms, projected on orthogonalised (Löwdin) atomic orbitals, in second variation, and positive where parallel to the atom's spin.", "As a magnet it has no easy axis, and so no magnetic hardness.", "The dipolar part is summed over the spin density of the run without spin–orbit coupling. It leaves out each atom's field on itself, taking an atom to be all the points that lie nearest to it.", "In its projected form, r²SCAN sees the spin density only along the direction that is being tested, so a tilt of the spins away from that direction has no exchange field.", "The finest k-mesh has 5,400 points. The directions' energies are summed on it by tetrahedra, which have no smearing but converge more slowly with the k-mesh. The density, the spin and orbital moments and the elements' shares have a Gaussian smearing of 0.1 eV. The PAW data and the cutoff, of 627 eV, are the defaults of the DFT code.", "The remaining notes are on the crystal's structure and ground state.", "The magnetic order is undecided, since the lowest states are too close to rank with confidence."]}, "run_times": {"this_property": ["r²SCAN single point (12 atoms, 200 k-points, spin-polarised): 52 s on 4 vCPUs (Intel Xeon).", "NumPy and SciPy, dipolar sum over the spin density: 15 s on 4 vCPUs (Intel Xeon).", "r²SCAN single point with force-theorem magnetic anisotropy, continued from the converged state, 2 runs (12 atoms, 200 k-points, spin-polarised): 6.5 min (1,600-point k-mesh for the non-self-consistent bands) and 15 min (5,400-point k-mesh for the non-self-consistent bands) on 4 vCPUs (Intel Xeon).", "Together these used 92 vCPU-minutes."]}}